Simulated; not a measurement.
{"formula": "Ni6Rh2Zn", "space_group": "C2/m", "property": "Bader charges", "method": {"name": "r²SCAN, with Bader's analysis of the density", "program": "our DFT code", "known_error": "In our tests on over 100 crystals, our DFT code's and VASP's mean charges of an element differed by 0.01 e in the median, and by about 0.3 e at most, in perchlorates, where our DFT code's match a calculation with all the electrons."}, "notes": ["A Bader charge is not an oxidation state: in a salt it's usually smaller, and in an alloy it also counts how the atoms share the space.", "Our own script averages the atoms' charges, and gives any maximum of the density on a bond between two like atoms of a non-metal or metalloid to those atoms.", "Electrons between the atoms, as in an electride, count as an atom's unless the density has a maximum there.", "The remaining notes are on the crystal's structure and ground state.", "r²SCAN can give a metal moments that are too large, or that the real one lacks, and can choose the wrong order."], "caution": "The crystal's structure or ground state is in some doubt; see the notes after the results.", "values": {"mean_charges_e": {"Ni": 0.06, "Rh": -0.37, "Zn": 0.37}, "mean_basin_volumes_Å3": {"Ni": 10.8, "Rh": 14.8, "Zn": 10.4}}, "structure": {"cell": {"a": 8.056, "b": 3.583, "c": 7.657, "beta": 108.72}, "sites": [["Ni", "4i", 0.0024, 0, 0.3397], ["Ni", "4i", 0.3353, 0, 0.1127], ["Ni", "4i", 0.3372, 0, 0.4451], ["Rh", "4i", 0.3276, 0, 0.7711], ["Zn", "2a", 0, 0, 0]], "relaxed_in": "r²SCAN", "starting_structure": "a calculated one from the Alexandria database"}, "ground_state": {"method": "r²SCAN", "program": "our DFT code", "energy_above_hull_meV_per_atom": 41, "magnetic_order": "ferromagnetic"}, "notes_on_the_results": {"notes": ["The remaining notes are on the crystal's structure and ground state.", "The ground state leaves out spin–orbit coupling, which is strong on Rh, and can change or remove the moments, and with them the order and any gap."]}, "run_times": {"this_property": ["Our DFT code, r²SCAN single point with Bader charges (9 atoms, 864 k-points, spin-polarised): 65 s on 16 vCPUs (AMD EPYC)."]}}